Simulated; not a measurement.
{"formula": "SrCu2F11", "space_group": "I4/mcm", "property": "magnetocrystalline anisotropy and orbital moments", "method": {"name": "r²SCAN with spin–orbit coupling, by second variation with a local stand-in for r²SCAN's exchange–correlation kernel in the spins' response", "program": "dft", "known_error": "Our tests hardly cover such a crystal, and so don't give its error."}, "notes": ["These values belong to the calculated collinear order, which may well not be the real one, and another order would have others.", "In the calculated order, spins are opposed in all of the Cu–Cu pairs at 4.55 Å and in none at 5.21 Å. The real crystal's pattern can be another.", "Orbital moments are means over a site's atoms, within atomic spheres, in second variation, and positive where parallel to the atom's spin.", "The finest k-mesh has 216 points, with 226 empty bands and a smearing of 0.05 eV.", "The anisotropy is for 0 K, and includes the dipolar energy. We haven't tested the orbital moments against measurements.", "An element's sites are numbered as they come in the structure.", "The remaining notes are on the crystal's structure and ground state.", "DFT overbinds the F₃⁻ ion. In our test of the free ion, F⁻ and F₂ bind by 1.03 eV in CCSD(T), but by 1.76 in r²SCAN and 1.24 in HSE06. So a crystal that holds it can seem more stable than it is, by about that difference for each ion. In our tests on three salts of Br₃⁻ and I₃⁻, which are measured from the solid halogens, r²SCAN and HSE06 differed by under 0.1 eV, against 0.6 to 0.7 for those of F₃⁻.", "r²SCAN can choose the wrong magnetic order, or give one to a crystal that really has none."], "caution": "Some of these results are doubtful; see the notes after them.", "values": {"anisotropy_constant_MJ_per_m3": -0.062, "anisotropy_energy_meV_per_magnetic_atom": -0.041, "easy_plane_at_right_angles_to": "c", "direction_is_clear_of_the_known_error": false, "orbital_moments_μB": {"spins along c": {"Cu": 0.032, "F1": 0.003}, "spins along a": {"Cu": 0.018, "F1": 0.002}}}, "structure": {"cell": {"a": 8.954, "c": 10.492}, "sites": [["Sr", "4a", 0, 0, 0.25], ["Cu", "8h", 0.2057, 0.7057, 0], ["F", "4d", 0, 0.5, 0], ["F", "8h", 0.3579, 0.8579, 0], ["F", "32m", 0.101, 0.2054, 0.382]], "relaxed_in": "r²SCAN", "starting_structure": "a calculated one from the Alexandria database"}, "ground_state": {"method": "r²SCAN", "program": "dft", "energy_above_hull_meV_per_atom": 115, "magnetic_order": "antiferromagnetic"}, "notes_on_the_results": {"notes": ["These values may be far off, even in sign, since it is an insulator whose Cu has 4 of one spin's d orbitals, and 3 of the other's, over 80% full.", "Spin–orbit coupling is added to the collinear state by second variation. In r²SCAN the spin moments within atomic spheres are Cu ±0.30, F1 ±0.31, F2 ±0.25 μB. The magnetic atoms are taken to be those of Cu. Without spin–orbit coupling, and on a rough k-mesh, the gap is about 1.0 eV.", "The spins come out lying in the plane at right angles to c. Along c they cost 0.041 meV per magnetic atom more, so K = −0.062 MJ/m³. K is less than semilocal functionals usually miss by in an insulator, so which direction is easier isn't settled.", "In meV per magnetic atom, the energy along a less that along c is made of −0.041 from spin–orbit coupling in second variation and +0.001 from the dipolar fields of every atom's moment, an anion's too (without a sample's shape). Half the change in each element's spin–orbit energy is Sr +0.000, Cu −0.044, F +0.001. That splits what two elements cause together equally between them, and would add up to the first part if second order were exact.", "The remaining notes are on the crystal's structure and ground state.", "Without a U, the gap in r²SCAN of a compound with moments on an open d shell can be several times too narrow."]}, "run_times": {"this_property": ["r²SCAN single point with force-theorem magnetic anisotropy, 2 runs (28 atoms, 3×3×3 k-mesh, spin-polarised): 50 s and 1.9 min (6×6×6 k-mesh for the non-self-consistent bands) on 16 vCPUs (AMD EPYC).", "pymatgen, Ewald sums of magnetic dipoles: 1 s on 4 vCPUs (AMD EPYC).", "Together these used 45 vCPU-minutes."]}}